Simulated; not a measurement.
{"series": "A free film of a compound in the phase tetragonal (P4₂/nmc) with (001) faces, 2 layers of cations thick, at its crystal's own lattice, with 2 × (O replaced by 2 F) on each face of the cell", "what_changes": "the compound", "about": "These values are gathered from the members' own records, and the series may have further members that aren't given here. A pair of members is compared in the methods that have both. The methods disagree on it if two put it in opposite orders, each by more than any stated margin, and it's otherwise too close to tell if one is within that margin. Signs are counted likewise. A percentage is null where the mean size is within the margin. Agreement between methods doesn't show that they're right.", "quantities": [{"quantity": "the film's energy over the compound's usual crystal, against free HF and H2O at 0 K, in meV per cation", "methods_and_checks": ["Single points, in VASP unless another code is named, on r²SCAN+rVV10 structures that the learned potential PET-MAD searched, at 0 K with static nuclei. One-shot HSE06 is HSE06's energy and levels on r²SCAN+rVV10's orbitals, without self-consistency. It hasn't been checked against measurements. A search with twice the effort, from another seed, found a lower form, by over 0.02 J/m², in 3 of 34 films with an ending or moved ions that keep their phase. The largest gain was 0.09 J/m², or 8% of their mean surface energy. The records give the forms so found, but a film with no such start may have missed as much."], "members": [{"member": "HfO2", "note": "It has left its phase, as it was cut.", "r²SCAN+rVV10": -1010.0, "r²SCAN": -1093.5, "PBEsol": -893.7, "LDA": -1067.8, "one-shot HSE06": -944.0, "HSE06": -945.6}, {"member": "ZrO2", "note": "It has left its phase, as it was cut.", "r²SCAN+rVV10": -1032.8, "r²SCAN": -1108.1, "PBEsol": -913.0, "LDA": -1086.2, "one-shot HSE06": -969.8, "HSE06": -973.7}, {"member": "Hf0.5Zr0.5O2", "note": "It has left its phase, as it was cut.", "r²SCAN+rVV10": -1023.7, "r²SCAN": -1103.0, "PBEsol": -905.0, "LDA": -1078.7, "one-shot HSE06": -958.6, "HSE06": -961.2}], "agreement": {"margin": 3.0, "all methods": {"on_each_member's_sign": {"agree": 3, "disagree": 0}, "on_each_pair's_order": {"agree": 3, "disagree": 0}}, "r²SCAN against r²SCAN+rVV10": {"on_each_member's_sign": {"agree": 3, "disagree": 0}, "on_each_pair's_order": {"agree": 3, "disagree": 0}, "mean_difference": -79.4, "mean_absolute_difference_as_percent_of_the_mean_size": 7.8, "mean_absolute_difference_in_changes_between_members_as_percent_of_their_mean_size": 36.0}, "PBEsol against r²SCAN+rVV10": {"on_each_member's_sign": {"agree": 3, "disagree": 0}, "on_each_pair's_order": {"agree": 3, "disagree": 0}, "mean_difference": 118.0, "mean_absolute_difference_as_percent_of_the_mean_size": 11.6, "mean_absolute_difference_in_changes_between_members_as_percent_of_their_mean_size": 15.4}, "LDA against r²SCAN+rVV10": {"on_each_member's_sign": {"agree": 3, "disagree": 0}, "on_each_pair's_order": {"agree": 3, "disagree": 0}, "mean_difference": -55.4, "mean_absolute_difference_as_percent_of_the_mean_size": 5.4, "mean_absolute_difference_in_changes_between_members_as_percent_of_their_mean_size": 19.3}, "one-shot HSE06 against r²SCAN+rVV10": {"on_each_member's_sign": {"agree": 3, "disagree": 0}, "on_each_pair's_order": {"agree": 3, "disagree": 0}, "mean_difference": 64.7, "mean_absolute_difference_as_percent_of_the_mean_size": 6.3, "mean_absolute_difference_in_changes_between_members_as_percent_of_their_mean_size": 13.2}, "HSE06 against r²SCAN+rVV10": {"on_each_member's_sign": {"agree": 3, "disagree": 0}, "on_each_pair's_order": {"agree": 3, "disagree": 0}, "mean_difference": 62.0, "mean_absolute_difference_as_percent_of_the_mean_size": 6.1, "mean_absolute_difference_in_changes_between_members_as_percent_of_their_mean_size": 23.2}}}, {"quantity": "the film's gap, in eV", "methods_and_checks": ["Single points, in VASP unless another code is named, on r²SCAN+rVV10 structures that the learned potential PET-MAD searched, at 0 K with static nuclei. One-shot HSE06 is HSE06's energy and levels on r²SCAN+rVV10's orbitals, without self-consistency. The crystals' ionisation energies in HSE06, one-shot or self-consistent, against 9 from photoemission on oxides and GaN: 7% off on average (our mark is 10%), and 3 are too large in size; the changes between them are 71% off (mark 50%), and 24 of 27 go the right way. This missed our marks. A search with twice the effort, from another seed, found a lower form, by over 0.02 J/m², in 3 of 34 films with an ending or moved ions that keep their phase. The largest gain was 0.09 J/m², or 8% of their mean surface energy. The records give the forms so found, but a film with no such start may have missed as much. One-shot gaps are wider than self-consistent ones by 10% in TiO2, 32% in CeO2, and within 5% of them in our other compounds that had both."], "members": [{"member": "HfO2", "note": "It has left its phase, as it was cut.", "r²SCAN+rVV10": 5.33, "one-shot HSE06": 6.67, "HSE06": 6.58}, {"member": "ZrO2", "note": "It has left its phase, as it was cut.", "r²SCAN+rVV10": 4.73, "one-shot HSE06": 6.03, "HSE06": 5.94}, {"member": "Hf0.5Zr0.5O2", "note": "It has left its phase, as it was cut.", "r²SCAN+rVV10": 4.84, "one-shot HSE06": 6.15, "HSE06": 6.07}], "agreement": {"margin": 0.05, "all methods": {"on_each_member's_sign": {"agree": 3, "disagree": 0}, "on_each_pair's_order": {"agree": 3, "disagree": 0}}, "one-shot HSE06 against r²SCAN+rVV10": {"on_each_member's_sign": {"agree": 3, "disagree": 0}, "on_each_pair's_order": {"agree": 3, "disagree": 0}, "mean_difference": 1.32, "mean_absolute_difference_as_percent_of_the_mean_size": 26.5, "mean_absolute_difference_in_changes_between_members_as_percent_of_their_mean_size": 6.7}, "HSE06 against r²SCAN+rVV10": {"on_each_member's_sign": {"agree": 3, "disagree": 0}, "on_each_pair's_order": {"agree": 3, "disagree": 0}, "mean_difference": 1.23, "mean_absolute_difference_as_percent_of_the_mean_size": 24.8, "mean_absolute_difference_in_changes_between_members_as_percent_of_their_mean_size": 6.7}}}, {"quantity": "the energy of the change from the bare film, against free HF and H2O at 0 K, in eV for each (O replaced by 2 F)", "methods_and_checks": ["Single points, in VASP unless another code is named, on r²SCAN+rVV10 structures that the learned potential PET-MAD searched, at 0 K with static nuclei. One-shot HSE06 is HSE06's energy and levels on r²SCAN+rVV10's orbitals, without self-consistency. It hasn't been checked against measurements. A search with twice the effort, from another seed, found a lower form, by over 0.02 J/m², in 3 of 34 films with an ending or moved ions that keep their phase. The largest gain was 0.09 J/m², or 8% of their mean surface energy. The records give the forms so found, but a film with no such start may have missed as much."], "members": [{"member": "HfO2", "note": "It has left its phase, as it was cut.", "r²SCAN+rVV10": -2.433, "r²SCAN": -2.333, "PBEsol": -2.082, "LDA": -2.459, "one-shot HSE06": -2.069, "HSE06": -2.067}, {"member": "ZrO2", "note": "It has left its phase, as it was cut.", "r²SCAN+rVV10": -2.325, "r²SCAN": -2.228, "PBEsol": -1.998, "LDA": -2.378, "one-shot HSE06": -2.003, "HSE06": -2.008}, {"member": "Hf0.5Zr0.5O2", "note": "It has left its phase, as it was cut.", "r²SCAN+rVV10": -2.37, "r²SCAN": -2.271, "PBEsol": -2.035, "LDA": -2.417, "one-shot HSE06": -2.028, "HSE06": -2.03}], "agreement": {"margin": 0.03, "all methods": {"on_each_member's_sign": {"agree": 3, "disagree": 0}, "on_each_pair's_order": {"agree": 2, "disagree": 0, "too_close_to_tell": 1}}, "r²SCAN against r²SCAN+rVV10": {"on_each_member's_sign": {"agree": 3, "disagree": 0}, "on_each_pair's_order": {"agree": 3, "disagree": 0}, "mean_difference": 0.0987, "mean_absolute_difference_as_percent_of_the_mean_size": 4.2, "mean_absolute_difference_in_changes_between_members_as_percent_of_their_mean_size": 2.8}, "PBEsol against r²SCAN+rVV10": {"on_each_member's_sign": {"agree": 3, "disagree": 0}, "on_each_pair's_order": {"agree": 3, "disagree": 0}, "mean_difference": 0.338, "mean_absolute_difference_as_percent_of_the_mean_size": 14.2, "mean_absolute_difference_in_changes_between_members_as_percent_of_their_mean_size": 22.2}, "LDA against r²SCAN+rVV10": {"on_each_member's_sign": {"agree": 3, "disagree": 0}, "on_each_pair's_order": {"agree": 3, "disagree": 0}, "mean_difference": -0.042, "mean_absolute_difference_as_percent_of_the_mean_size": 1.8, "mean_absolute_difference_in_changes_between_members_as_percent_of_their_mean_size": 25.0}, "one-shot HSE06 against r²SCAN+rVV10": {"on_each_member's_sign": {"agree": 3, "disagree": 0}, "on_each_pair's_order": {"agree": 2, "disagree": 0, "too_close_to_tell": 1}, "mean_difference": 0.343, "mean_absolute_difference_as_percent_of_the_mean_size": 14.4, "mean_absolute_difference_in_changes_between_members_as_percent_of_their_mean_size": 38.9}, "HSE06 against r²SCAN+rVV10": {"on_each_member's_sign": {"agree": 3, "disagree": 0}, "on_each_pair's_order": {"agree": 2, "disagree": 0, "too_close_to_tell": 1}, "mean_difference": 0.341, "mean_absolute_difference_as_percent_of_the_mean_size": 14.4, "mean_absolute_difference_in_changes_between_members_as_percent_of_their_mean_size": 45.4}}}]}